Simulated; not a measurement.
{"formula": "Ca3RuN3", "space_group": "Cmcm", "property": "band gap", "method": {"name": "HSE06, without phonons or spin–orbit coupling", "program": "dft", "known_error": "In our one test on a magnet of a 4d or 5d metal HSE06's gap was about 2 eV wider than the measured one, and in 44 magnetic insulators of 3d metals it missed by 0.7 eV on average."}, "notes": ["HSE06's band edges were sought on its k-mesh, at points where the ground state's bands lie at or near their edges, and where its own levels pointed to a narrower gap. So a place that symmetry doesn't fix is usually taken from those bands, and is only rough.", "An atomic sphere holds only a third to three quarters of a 4d or 5d ion's spin.", "Coordinates of k are in the reciprocal axes of the conventional cell.", "The remaining notes are on the crystal's structure and ground state.", "r²SCAN can choose the wrong magnetic order, or give one to a crystal that really has none."], "caution": "Some of these results are doubtful; see the notes after them.", "values": {"band_gap_eV": 0.8, "gap_type": "indirect", "valence_top_at": "zone-boundary point k = (0, 1, 0)", "conduction_bottom_at": "zone-boundary point k = (0, 0, 0.5)", "least_direct_gap_eV": 0.92, "least_direct_gap_at": "near k = (0.56, 0, 0)", "sizes_of_the_largest_moments_within_atomic_spheres_μB": {"Ru": 0.43, "N": 0.13}}, "structure": {"cell": {"a": 8.51, "b": 10.323, "c": 4.983}, "sites": [["Ca", "4c", 0, 0.1058, 0.25], ["Ca", "8g", 0.2157, 0.3831, 0.25], ["Ru", "4c", 0, 0.6907, 0.25], ["N", "4c", 0, 0.8779, 0.25], ["N", "8g", 0.2031, 0.6232, 0.25]], "relaxed_in": "r²SCAN", "starting_structure": "a calculated one from the Alexandria database"}, "ground_state": {"method": "r²SCAN", "program": "dft", "energy_above_hull_meV_per_atom": 0, "band_gap_eV": 0.05, "magnetic_order": "antiferromagnetic"}, "notes_on_the_results": {"notes": ["HSE06 can hold up moments and open a false gap in a compound of a 4d or 5d metal that is really a metal, as many ruthenates and molybdates are.", "The remaining notes are on the crystal's structure and ground state.", "Learned potentials relaxed some other structures of this formula and put them higher, and DFT didn't calculate them, so one may still be lower.", "Calculated moments can open a gap as narrow as this crystal's in one that is really a metal, as r²SCAN's do in TaSe₂, though a real gap may also be wider.", "The ground state leaves out spin–orbit coupling, which is strong on Ru, and can change or remove the moments, and with them the order and any gap."]}, "run_times": {"this_property": ["HSE06 single point with band energies, 4 runs (14 atoms, 45 k-points, spin-polarised): from 30 s (bands at 1 k-point) to 58 s (bands at 7 k-points) on 16 vCPUs (AMD EPYC), summing to 3.1 min.", "PBEsol+U single point, 4 runs (14 atoms, 3×3×3 k-mesh, spin-polarised): 11 to 17 s each on 4 vCPUs (AMD EPYC), summing to 57 s.", "PBEsol+U search for the lowest filling of the orbitals (14 atoms, 3×3×3 k-mesh, spin-polarised, light settings): 11 s on 4 vCPUs (AMD EPYC).", "Together these used 55 vCPU-minutes."]}}